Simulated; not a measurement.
{"formula": "BiTiS3", "space_group": "Pnma", "property": "band gap", "method": {"name": "HSE06, without phonons or spin–orbit coupling", "program": "dft", "known_error": "In our tests on 44 magnetic insulators of 3d metals, HSE06 missed the measured gap, mostly an edge of absorption, by 0.7 eV on average, and was usually too wide."}, "notes": ["The least direct gap is taken within one spin.", "Spin–orbit coupling, which is left out, may narrow or close this gap.", "In our tests on 266 insulators with bismuth, it took 0.45 eV off the gap in the median, and up to 1.7.", "HSE06 can hold up moments and open a false gap in a compound that is really a metal, as many with one d electron or a mixed valence are.", "HSE06 with spin–orbit coupling isn't set up here for magnets.", "Coordinates of k are in the reciprocal axes of the conventional cell.", "The remaining notes are on the crystal's structure and ground state.", "Without a U, r²SCAN+rVV10 can turn an insulating sulfide or selenide with moments into a metal, as r²SCAN did GaV₄S₈ in our tests, though most such metals had no gap in HSE06 either.", "r²SCAN+rVV10 can give a metal moments that are too large, or that the real one lacks, and can choose the wrong order."], "caution": "Some of these results are doubtful; see the notes after them.", "structure": {"cell": {"a": 8.617, "b": 3.69, "c": 13.429}, "sites": [["Bi", "4c", 0.0094, 0.25, 0.1583], ["Ti", "4c", 0.1378, 0.25, 0.5412], ["S", "4c", 0.0083, 0.25, 0.3846], ["S", "4c", 0.1722, 0.25, 0.9879], ["S", "4c", 0.2869, 0.25, 0.7045]], "relaxed_in": "r²SCAN+rVV10", "starting_structure": "a calculated one from the Alexandria database"}, "values": {"band_gap_eV": 0.85, "gap_type": "between opposite spins", "valence_top_at": "Γ", "conduction_bottom_at": "zone-boundary point k = (0, 0.5, 0)", "least_direct_gap_eV": 0.87, "least_direct_gap_at": "Γ", "band_gap_with_spin_orbit_eV": null, "sizes_of_the_largest_moments_within_atomic_spheres_μB": {"Ti": 0.74}}, "ground_state": {"method": "r²SCAN+rVV10", "program": "dft", "energy_above_hull_meV_per_atom": 36, "band_gap_eV": 0.0, "band_gap_with_spin_orbit_eV": 0.0, "magnetic_order": "ferromagnetic", "kind_of_order_is_decided_in_this_method": false}, "notes_on_the_results": {"notes": ["The valence top is in the majority spin, and the conduction bottom in the other.", "HSE06's state is the lower of two that were found with the d or f orbitals filled differently, by 5 meV per atom.", "The structure was relaxed as a metal's, since r²SCAN+rVV10 leaves it no gap.", "The remaining notes are on the crystal's structure and ground state.", "The magnetic order is undecided, since the lowest states are too close to rank with confidence."]}, "run_times": {"this_property": ["HSE06 single point with band energies, 3 runs (20 atoms, 32 k-points, spin-polarised): from 72 s (bands at 8 k-points) to 1.8 min (bands at 7 k-points) on 32 vCPUs (AMD EPYC), summing to 4.5 min.", "PBEsol+U single point, 2 runs (20 atoms, 6 k-points, spin-polarised): 12 to 14 s each on 4 vCPUs (AMD EPYC).", "PBEsol+U search for the lowest filling of the orbitals (20 atoms, 6 k-points, spin-polarised, light settings): 5.8 min on 4 vCPUs (AMD EPYC).", "Together these used 2.8 vCPU-hours."]}}